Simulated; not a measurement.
{"formula": "BaAg2SiS4", "space_group": "I222", "property": "surface energy and band edges", "of": {"face": "(0 0 1)", "termination": "Ag, with 2 S at 0.42 Å beneath it as cut"}, "method": {"name": "r²SCAN on a slab, with HSE06 for the band edges that are marked so", "program": "dft", "known_error": "In our tests on ten faces, ionisation energies were on average 0.4 eV off in HSE06 and 0.8 in r²SCAN, and up to 1.1 and 1.7 too low (MgO), and seven faces' affinities 0.3 and 0.4 eV off on average, and up to 0.9 and 1.2; the surface energy is untested."}, "notes": ["The cut breaks 8.6 Ag–S (2.77 Å) and 8.6 Ba–S (3.30 Å) bonds per nm², for the two new faces together.", "The slab is bare and stoichiometric. A learned potential (PET-OMat) chose its cut and starting positions, from which r²SCAN relaxed it, with its middle held. A reconstruction may have been missed.", "The remaining notes are on the crystal's structure and ground state.", "r²SCAN puts Cu's and Ag's filled d levels too high, so such a compound's gap is typically 0.6 to 1.1 eV too narrow, and can close."], "structure": {"cell": {"a": 6.692, "b": 6.915, "c": 8.014}, "sites": [["Ag", "4i", 0, 0, 0.2962], ["Ba", "2b", 0.5, 0, 0], ["Si", "2d", 0, 0.5, 0], ["S", "8k", 0.1831, 0.3179, 0.151]], "relaxed_in": "r²SCAN", "starting_structure": "a calculated one, made by putting other elements into a structure from the Materials Project or the Crystallography Open Database and relaxing it with the learned potential PET-OMat", "slab": {"atoms": 40, "thickness_A": 20.0, "surface_cell": {"a": 6.69, "b": 6.92, "gamma": 90.0}}}, "values": {"surface_energy_J_per_m2": 0.37, "ionisation_energy_eV": 4.78, "electron_affinity_eV": 3.41, "ionisation_energy_hse06_eV": 5.17, "electron_affinity_hse06_eV": 3.21, "gap_at_face_eV": 1.37, "tensile_surface_stress_averaged_over_directions_N_per_m": 0.9, "outer_atoms_move_out_from_slab_middle_A": {"Ag": -0.41}}, "ground_state": {"method": "r²SCAN", "program": "dft", "energy_above_hull_meV_per_atom": 0, "magnetic_order": "none"}, "run_times": {"this_property": ["The learned potential PET-OMat, first guess at the structure, which DFT may not use (8 atoms): 14 s on 4 vCPUs (Intel Xeon).", "The learned potential PET-OMat, screening and relaxations of candidate slabs, 3 runs (at most 128 atoms): from 36 s (1 face) to 6.2 min (12 faces) on 16 vCPUs (AMD EPYC), summing to 8.3 min.", "r²SCAN relaxation in a fixed cell, 3 runs (cell with vacuum): from 49 s (24 atoms, 6 k-points, 5 steps) to 71 s (48 atoms, 6 k-points, 6 steps) on 4 vCPUs, summing to 3.0 min.", "r²SCAN relaxation in a fixed cell, 3 runs (cell with vacuum): from 21 s (40 atoms, 6 k-points, 5 steps) to 50 s (64 atoms, 6 k-points, 6 steps) on 16 vCPUs (AMD EPYC), summing to 97 s.", "r²SCAN single point, 10 runs: from 5 s (8 atoms, 54 k-points) to 47 s (24 atoms, 9 k-points, cell with vacuum) on 4 vCPUs, summing to 4.5 min.", "r²SCAN single point (64 atoms, 6 k-points, cell with vacuum): 25 s on 16 vCPUs (AMD EPYC).", "r²SCAN single point with band energies, 3 runs (cell with vacuum): from 19 s (40 atoms, 9 k-points, bands at 16 k-points) to 85 s (64 atoms, 6 k-points, bands at 14 k-points) on 16 vCPUs (AMD EPYC), summing to 2.2 min.", "r²SCAN single point with band energies, 2 runs (8 atoms, bands at 1 k-point): 8 s (45 k-points) and 10 s (96 k-points) on 4 vCPUs (AMD EPYC).", "HSE06 single point (8 atoms, 96 k-points): 20 s on 16 vCPUs (AMD EPYC).", "HSE06 single point, 2 runs (24 atoms, 4 k-points, cell with vacuum): 19 to 23 s each on 16 vCPUs (AMD EPYC).", "Together these used 4.2 vCPU-hours.", "These runs were for 3 cuts of its faces together."]}}